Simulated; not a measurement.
{"material": "amorphous Si₇₈La₂₂ oxynitride with 16% N", "nominal_atomic_percent": {"La": 8.0, "N": 10.18, "O": 53.45, "Si": 28.36}, "how_its_cells_were_made": "The learned potential PET-MAD-S 1.6 cooled 6 melts of about 99 atoms (starting temperature 3700 to 4300 K) at 81 to 94 K/ps, with its pressure corrected to DFT's, to 45% of their starting temperature, and then to 300 K in a few ps. VASP, in r²SCAN+rVV10 without spin, then relaxed each glass's atoms and volume at 0 K. Springs kept the hot anions from pairing. So fast a quench leaves more disorder than a real glass has, and the composition may really crystallise or unmix.", "cell": "Number 5 of 6. One cell's values scatter about the glass's.", "atoms_in_the_cell": {"La": 8, "N": 10, "O": 53, "Si": 28}, "structure": {"method": "A learned potential's quench, last relaxed in r²SCAN+rVV10 by our DFT code.", "cubic_cell_side_angstrom": 10.91, "positions_angstrom": {"La": [[1.27, 3.59, 5.17], [1.27, 8.41, 4.39], [9.52, 6.87, 6.28], [0.8, 3.63, 0.49], [2.99, 0.47, 1.65], [6.37, 2.52, 0.07], [7.26, 9.78, 5.22], [6.84, 10.12, 1.18]], "N": [[10.75, 8.36, 10.46], [2.79, 1.96, 3.99], [3.12, 4.58, 3.77], [3.19, 3.02, 1.38], [4.2, 10.05, 8.37], [2.64, 4.02, 9.87], [9.12, 3.39, 6.31], [7.82, 3.7, 2.75], [4.81, 0.18, 0.2], [3.17, 5.79, 1.05]], "O": [[8.49, 10.16, 3.09], [1.13, 10.7, 0.69], [7.84, 9.37, 9.73], [5.23, 2.71, 3.03], [5.1, 1.17, 6.49], [8.29, 1.7, 10.03], [2.55, 0.9, 9.48], [8.14, 4.88, 0.42], [0.43, 4.0, 2.76], [10.85, 8.95, 2.26], [9.43, 10.46, 0.23], [5.97, 8.04, 8.47], [1.46, 2.69, 7.86], [7.48, 1.33, 1.94], [6.35, 6.99, 4.8], [7.39, 5.48, 6.69], [0.77, 0.97, 5.33], [8.14, 8.41, 7.1], [6.64, 3.15, 7.64], [8.56, 8.31, 1.26], [9.83, 2.07, 1.23], [5.24, 4.39, 10.81], [4.72, 5.79, 6.53], [5.06, 1.67, 9.05], [4.2, 7.0, 3.14], [1.37, 6.47, 2.82], [7.21, 1.99, 4.77], [6.77, 6.2, 2.37], [10.78, 9.4, 5.96], [0.07, 1.69, 9.96], [2.33, 10.29, 3.71], [3.98, 3.31, 7.44], [0.33, 0.3, 7.83], [8.55, 7.11, 9.89], [2.27, 5.09, 7.25], [2.16, 8.38, 1.04], [5.04, 9.54, 5.65], [9.55, 5.85, 2.35], [2.49, 6.94, 5.47], [10.84, 5.57, 4.75], [1.88, 6.78, 9.88], [8.55, 4.62, 8.76], [10.52, 5.55, 10.27], [10.88, 6.92, 8.04], [4.15, 7.97, 10.33], [3.41, 7.51, 7.87], [9.56, 2.03, 3.86], [6.81, 10.47, 7.51], [2.9, 0.02, 6.19], [6.06, 4.38, 4.79], [9.31, 7.92, 4.06], [9.2, 0.63, 6.01], [6.1, 8.77, 2.91]], "Si": [[2.32, 0.59, 4.79], [3.22, 6.37, 6.75], [4.44, 10.56, 6.7], [3.68, 4.29, 0.27], [7.98, 4.03, 7.34], [2.66, 3.82, 8.25], [10.72, 0.04, 6.31], [8.79, 2.09, 5.33], [9.58, 1.11, 10.74], [4.42, 8.39, 8.76], [7.19, 9.11, 8.22], [3.59, 3.13, 3.07], [8.74, 2.2, 2.46], [5.25, 2.33, 7.57], [6.08, 5.68, 5.73], [9.05, 8.62, 10.58], [9.27, 8.82, 2.72], [0.33, 6.96, 9.57], [6.55, 3.19, 3.84], [4.15, 0.37, 9.57], [1.15, 1.33, 8.76], [5.81, 7.24, 3.25], [0.02, 5.51, 3.15], [8.87, 5.56, 10.03], [0.72, 9.17, 0.8], [8.04, 5.24, 2.03], [3.01, 5.9, 2.77], [2.9, 7.22, 0.14]]}}, "density": {"method": "The volume that VASP's r²SCAN+rVV10 gave after the learned potential's quench.", "known_error": "It was 4% from the measured density (root mean square) in 45 oxide glasses and dense films.", "g_per_cm3": 3.69}, "thermal_conductivity": {"method": "Calculated by the harmonic theory of Allen and Feldman, in r²SCAN+rVV10 without spin, by our plane-wave PAW DFT code. That relaxed the cell's atoms again at its volume, to 0.003 eV/Å, and found its force constants by perturbation theory, at 500 eV and Γ. They were interpolated to 4×4×4 wavevectors, with the long-ranged forces of the Born charges. A mode's diffusivity sums its couplings to the others by the heat flux, and we gave that sum's delta function a Gaussian's standard deviation of 1.5 meV, which is four spacings of the lower half of the modes. The modes have Bose–Einstein statistics, and the structure is frozen at every temperature. Anharmonicity, the long free paths of sound waves, any electrons' heat and a film's interfaces are left out.", "known_error": "It usually reads low, and it failed its check on films. For about 55 bulk oxide glasses at room temperature, it gave a median 0.8 of the measured value, and 0.65 to 1.1 for eight in ten. About a quarter of those were measured as diffusivities, which we multiplied by our own heat capacities. For 19 oxide and nitride films the median was 0.8 too, but that range was 0.5 to 1.6, and it predicted the changes between one laboratory's films no better than assuming none. In–Zn and In–Ga–Zn oxides read 0.45 to 0.75, and no oxide of Hf or Zr could be checked. Other temperatures are nearly unchecked, and the cold values can be much lower still, as Si₃N₄'s was at 100 K.", "at_300_k_w_per_m_k": 0.834, "along_x_y_and_z_at_300_k_w_per_m_k": [0.898, 0.713, 0.891], "by_temperature_w_per_m_k": {"100 K": 0.403, "150 K": 0.566, "200 K": 0.683, "250 K": 0.769, "300 K": 0.834, "400 K": 0.922, "500 K": 0.977, "600 K": 1.01}}, "dielectric_response": {"method": "Perturbation theory in r²SCAN+rVV10 by our DFT code, on a shifted 2×2×2 mesh, with the ions' part from the harmonic modes at Γ. One soft mode can dominate that part in a cell.", "known_error": "These weren't themselves checked against measurements. In 356 oxide cells both constants were a median 2% above those of a method in VASP, whose static constant erred by about 25% against measured oxides. That one was 1.6 to 1.8 times too high for five of nine films with much La or Zr, and only 0.4 to 0.6 of the four highest measured constants, those of Nb₂O₅, SrTa₂O₆, LaLuO₃ and a bismuth borate.", "electronic_dielectric_constant": 3.08, "static_dielectric_constant": 9.86, "mean_born_charges_e": {"La": 3.93, "N": -2.28, "O": -1.93, "Si": 3.34}}, "run_times": ["r²SCAN+rVV10 relaxation, perturbation theory with a field and Allen–Feldman sums in our DFT code (99 atoms): 409 s on 16 vCPUs (AMD EPYC)."]}